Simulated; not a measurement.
{"material": "amorphous InGaZnO₄", "defect": "interstitial B", "method": "These results are calculated by density functional theory, in the hybrid HSE06 unless a key names another functional. The film is modelled by 6 periodic cells, with no surface, which were chosen from 8 for a low energy and a wide gap. First the learned potential PET-MAD-S 1.6 quenched them from the melt at about 60 K/ps, with springs to keep hot anions from pairing. r²SCAN then aged each by keeping whichever of over 100 local disturbances lowered it, and r²SCAN+rVV10 relaxed it to zero stress. Plain r²SCAN then relaxed its atoms once more. Each site is a random hollow of a cell. The film only relaxes about the defect, and isn't melted or annealed with it, so an impurity that was there during growth may be bonded otherwise. The search can move the defect by a bond or more, and to another place at each charge. Our plane-wave PAW DFT code relaxed each charge at fixed volume and spin, first in r²SCAN (500 eV) from distorted starts and from the neighbouring charges' structures, and then in HSE06 (450 eV) from the best of those, at the k-point (¼, ¼, ¼), with Γ too for the band edges. Spin–orbit coupling and zero-point motion are left out. Charged cells have Kumagai and Oba's correction, and vertical levels that of Gake et al., both in our own code, with the film's dielectric constants from perturbation theory in r²SCAN, at Γ in one to three of its cells.", "known_error": "In our tests, mostly on vacancies, H and main-group guests in oxides and nitrides, a site's thermodynamic level in HSE06 moved by 0.05 eV in VASP at the same structures (root mean square), by 0.2 in a cell four times as large, and by 0.2 with 60% more starts, which moved a mean of six sites by 0.1. Most hardly moved, and a few by 1 eV or more. Those starts moved HSE06's vertical levels by 0.4 eV, and formation energies in both HSE06 and r²SCAN by 0.2, apart from two sites in Si₃N₄. Where we compared them, HSE06's gaps of such cells lay from about 1.5 eV under measured ones (SiO₂ and AlN) to about 1 over (Nb₂O₅), so whether a level near an edge is in a real film's gap isn't settled.", "check_against_measurements": "In HSE06, eleven vertical levels in amorphous oxides were 0.9 eV from measured absorption, photoemission and detrapping energies (root mean square), which misses our bar of 0.6, though an absorption also has the attraction that these leave out. The error in a change was 1.2 eV, against 2.1 for predicting none. HSE06's thermodynamic levels in two silicate glasses failed against redox potentials in melts: under 80% of pairs were in order, and changes were worse than predicting none. A melt compensates each charge and these cells don't, and the errors follow the defect's charge, by about 1 eV for each unit.", "definitions": "A level is the Fermi level at which two relaxed charges are equal in energy, whatever barrier lies between them. A vertical level keeps the atoms of its first charge, and has no attraction between electron and hole. Each method's edges are its own highest filled and lowest empty levels of the same cell with nothing added. They can be tail states, and they and the film's own traps can lie on the miscoordinated atoms that a fast quench leaves. U is the level at which a charge gains an electron less that at which it loses one. It is given only at sites where every carrier is on or beside the defect, and the spin on the B changes in both steps with no bond between anions made or broken, so its mean needn't be the difference of the mean levels. A carrier counts as spread if under about half of it lies in a sphere of 15 atoms' volume. So small a cell can't hold a shallow, hydrogen-like state. A state with no unpaired electron is spin-restricted. Each method has its own state of each charge, which is the lowest that it found, except that one with a spread carrier has to be 0.7 eV lower to count, and one with a carrier trapped elsewhere 0.5 eV. Charges that weren't tried can be lower, as the film itself can trap further carriers. A bond is any contact within 0.45 Å of the covalent radii's sum that no third atom bridges at over 80°. Formation energies have the Fermi level at the method's own valence edge, and exchange atoms with α-rhombohedral B. They leave out what the glass itself gained, where undoing the defect shows a gain. If the B held all the change, its formal valence would be the charge.", "charges_tried": ["+3", "+2", "+1"], "sites": 6, "levels": [{"charges": "+3/+2", "above_valence_edge_in_hse06_ev": null, "below_conduction_edge_in_hse06_ev": null, "above_valence_edge_by_site_in_hse06_ev": [null, null, null, null, null, null], "notes_on_hse06": ["At all 6 sites there is no value, as a carrier is spread over the cell at charge +2."]}, {"charges": "+2/+1", "above_valence_edge_in_hse06_ev": null, "below_conduction_edge_in_hse06_ev": null, "above_valence_edge_by_site_in_hse06_ev": [null, null, null, null, null, null], "notes_on_hse06": ["At 5 of the 6 sites there is no value, as a carrier is spread over the cell at charge +2 and +1.", "At 1 of the 6 sites there is no value, as a carrier is spread over the cell at charge +2."]}, {"charges": "+3/+1", "above_valence_edge_in_hse06_ev": {"mean": 2.88, "sites": 1}, "below_conduction_edge_in_hse06_ev": {"mean": -0.09, "sites": 1}, "above_valence_edge_by_site_in_hse06_ev": [null, null, null, 2.88, null, null], "above_valence_edge_in_r2scan_ev": {"mean": 1.93, "sites": 1}, "notes_on_hse06": ["At 5 of the 6 sites there is no value, as a carrier is spread over the cell at charge +1.", "At 1 of the 6 sites it lies above the conduction edge, so charge +1 is at best metastable."]}], "states_in_hse06": [{"charge": "+3", "sites_where_it_is_the_lowest_of_the_charges_tried_somewhere_in_the_gap": 6, "sites_by_unpaired_electrons": {"0": 6}, "bonds_of_the_added_B": {"O": {"mean_number": 3.0, "mean_length_angstrom": 1.38}}, "formation_energy_in_r2scan_ev": {"mean": -6.48, "standard_deviation": 0.56, "sites": 6}}, {"charge": "+2", "sites_by_where_its_carriers_lie": {"some spread over the cell": 6}, "sites_where_it_is_the_lowest_of_the_charges_tried_somewhere_in_the_gap": 0}, {"charge": "+1", "sites_by_where_its_carriers_lie": {"some spread over the cell": 5, "on or beside the defect": 1}, "sites_where_it_is_the_lowest_of_the_charges_tried_somewhere_in_the_gap": 0, "sites_by_unpaired_electrons": {"0": 1}, "bonds_of_the_added_B": {"O": {"mean_number": 3.0, "mean_length_angstrom": 1.38}}, "formation_energy_in_r2scan_ev": {"mean": -2.22, "sites": 1}}], "film": {"cells": 6, "atoms_in_a_cell": {"Ga": 15, "In": 15, "O": 60, "Zn": 15}, "atoms_of_all_its_cells_by_number_of_bonds_in_r2scan": {"Ga": {"4": 48, "5": 37, "6": 5}, "In": {"5": 43, "6": 47}, "O": {"2": 1, "3": 147, "4": 210, "5": 2}, "Zn": {"3": 1, "4": 60, "5": 28, "6": 1}}, "density_in_r2scan_rvv10_g_per_cm3": 6.09, "static_dielectric_constant_in_r2scan": 12.78, "electronic_dielectric_constant_in_r2scan": 4.14, "gap_in_hse06_ev": 2.69, "gap_in_r2scan_ev": 1.5, "cells_found_to_trap_one_hole_stably_with_nothing_added_in_hse06": "6 of 6", "level_of_that_hole_above_valence_edge_in_hse06_ev": {"mean": 0.62, "standard_deviation": 0.11, "sites": 6}, "cells_found_to_trap_one_electron_stably_with_nothing_added_in_hse06": "0 of 6"}, "run_times": ["a batch of r²SCAN relaxations in our DFT code, 90 runs (105 to 106 atoms): 16 to 1,175 s each on 16 vCPUs (AMD EPYC).", "a batch of r²SCAN single points in our DFT code, 6 runs (105 atoms): 10 to 14 s each on 16 vCPUs (AMD EPYC).", "a batch of HSE06 relaxations in our DFT code, 37 runs (105 to 106 atoms): 92 to 906 s each on 16 vCPUs (AMD EPYC).", "a batch of HSE06 single points in our DFT code, 7 runs (105 to 106 atoms): 35 to 246 s each on 16 vCPUs (AMD EPYC)."]}